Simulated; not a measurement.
{"formula": "BaLaIn6", "space_group": "Pmm2", "property": "electric field gradients and quadrupole couplings", "method": {"name": "r²SCAN", "program": "our DFT code", "known_error": "In our tests on 74 crystals, 83 quadrupole couplings of various elements lay typically 10% from the measured ones, and within 25% four times in five, though small ones can be far off."}, "notes": ["The gradients are for atoms at rest. Vzz is the tensor's principal value of largest size. A coupling is the size of eQVzz/h, for the isotope's tabulated quadrupole moment Q (Stone, IAEA, INDC(NDS)-0833, 2021). A site's number counts its element's sites in the structure's order.", "Spin–orbit coupling is left out, which can move the gradients at and beside In. In our tests it moved some heavy elements' by next to nothing, and Bi's in Bi₂Se₃ by over half."], "caution": "Some of these results are doubtful; see the notes after them.", "values": {"sites": {"Ba": {"Vzz_1e21_V_per_m2": 2.31, "asymmetry": 0.31, "isotope": "137Ba", "quadrupole_coupling_size_MHz": 13.2, "highest_NQR_line_MHz": 6.7}, "La": {"Vzz_1e21_V_per_m2": 2.52, "asymmetry": 0.47, "isotope": "139La", "quadrupole_coupling_size_MHz": 12.5, "highest_NQR_line_MHz": 2.63}, "In1": {"Vzz_1e21_V_per_m2": 0.85, "asymmetry": 0.63, "Vzz_axis": "along a", "isotope": "115In", "quadrupole_coupling_size_MHz": 15.9, "highest_NQR_line_MHz": 2.57}, "In2": {"Vzz_1e21_V_per_m2": -2.59, "asymmetry": 0.56, "Vzz_axis": "along b", "isotope": "115In", "quadrupole_coupling_size_MHz": 48.3, "highest_NQR_line_MHz": 7.85}, "In3": {"Vzz_1e21_V_per_m2": 5.77, "asymmetry": 0.67, "Vzz_axis": "towards a neighbouring In", "isotope": "115In", "quadrupole_coupling_size_MHz": 108, "highest_NQR_line_MHz": 17.3}, "In4": {"Vzz_1e21_V_per_m2": -6.44, "asymmetry": 0.54, "Vzz_axis": "along c", "isotope": "115In", "quadrupole_coupling_size_MHz": 120, "highest_NQR_line_MHz": 19.6}}}, "structure": {"cell": {"a": 5.015, "b": 6.888, "c": 6.805}, "sites": [["Ba", "1a", 0, 0, 0], ["La", "1d", 0.5, 0.5, 0.2222], ["In", "1b", 0, 0.5, 0.8738], ["In", "1c", 0.5, 0, 0.3778], ["In", "2g", 0, 0.2705, 0.4691], ["In", "2h", 0.5, 0.2629, 0.7482]], "relaxed_in": "r²SCAN", "starting_structure": "a calculated one from the Alexandria database"}, "ground_state": {"method": "r²SCAN", "program": "our DFT code", "energy_above_hull_meV_per_atom": 87, "magnetic_order": "none"}, "repeats": [{"of": "a calculation of field gradients", "report": ["Electric field gradients at In, by VASP in r²SCAN, for the crystal at rest. Vzz is the tensor's principal value of largest size, in 10²¹ V/m², and η its asymmetry. C_Q is the size of eQVzz/h, for ¹¹⁵In, which has spin 9/2 and Q = +772 mb. Every atom is held where it was in our DFT code's calculation of the field gradients.", "In1: Vzz = +0.96 along a and η = 0.74, so ¹¹⁵In has C_Q = 18.0 MHz and its highest NQR line at 2.86 MHz. A coarser mesh of k-points changes it by 12%.", "In2: Vzz = −2.30 along b and η = 0.72, so ¹¹⁵In has C_Q = 42.9 MHz and its highest NQR line at 6.84 MHz.", "In3: Vzz = +5.51 towards a neighbouring In and η = 0.67, so ¹¹⁵In has C_Q = 103 MHz and its highest NQR line at 16.5 MHz.", "In4: Vzz = −5.98 along c and η = 0.57, so ¹¹⁵In has C_Q = 112 MHz and its highest NQR line at 18.1 MHz.", "Of these sites In4 counts, since its gradient is the largest.", "Vzz at other sites: Ba +2.19, La +2.37.", "Spin–orbit coupling is left out, which can move the gradients at and beside In.", "In our tests in r²SCAN, gradients of over 10²¹ V/m² differed between the two codes by 2.5% in the median, and by 14% or more at one site in ten.", "The number of sites follows from the structure, which the repeat holds, so it isn't checked."]}], "notes_on_the_results": {"notes": ["At In1, a coarser mesh of k-points changes the gradient by 15%.", "By Löwdin's projections, In2's p orbital along the axis of Vzz holds 0.67 electrons, and the two across it 0.65 each on average; In3's p orbital along the axis of Vzz holds 0.60 electrons, and the two across it 0.68 each on average; In4's p orbital along the axis of Vzz holds 0.72 electrons, and the two across it 0.62 each on average. These counts move charge from anions to cations, so they compare only between sites with like neighbours, and to about 0.03 electron. In our tests an imbalance of under 0.2 electron followed the gradient poorly.", "At Ba and La, a coarser mesh of k-points may change the gradient by up to a quarter, or by 0.04 × 10²¹ V/m² where it is small."]}, "run_times": {"this_property": ["Our DFT code, r²SCAN single point with electric field gradients, 2 runs (8 atoms): 21 s (784 k-points) and 29 s (1,584 k-points) on 16 vCPUs (AMD EPYC).", "Our DFT code, r²SCAN single point (8 atoms, 350 k-points): 29 s on 4 vCPUs (AMD EPYC).", "Together these used 15 vCPU-minutes."]}}